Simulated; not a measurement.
{"formula": "Ag3InCl8", "space_group": "C2/m", "property": "band gap", "method": {"name": "HSE06, without phonons or spin–orbit coupling", "program": "dft", "known_error": "In our tests HSE06 left no gap in two magnets that are measured to have one of about 1 eV or more."}, "notes": ["The calculation keeps the crystal's symmetry, so it could miss a gap that needs orbitals or charges to order, or atoms to pair.", "The remaining notes are on the crystal's structure and ground state.", "Without a U, r²SCAN+rVV10 can turn an insulating oxide or halide with moments into a metal.", "r²SCAN+rVV10 can give a metal moments that are too large, or that the real one lacks, and can choose the wrong order."], "caution": "The crystal's structure or ground state is in some doubt; see the notes after the results.", "values": {"band_gap_eV": 0.0, "sizes_of_the_largest_moments_within_atomic_spheres_μB": {"Ag": 0.29, "Cl": 0.2}}, "structure": {"cell": {"a": 12.713, "b": 7.337, "c": 6.979, "beta": 117.52}, "sites": [["Ag", "2a", 0, 0, 0], ["Ag", "4f", 0.25, 0.25, 0.5], ["In", "2b", 0, 0.5, 0], ["Cl", "4i", 0.2545, 0, 0.268], ["Cl", "4i", 0.2704, 0, 0.7826], ["Cl", "8j", 0.0096, 0.2534, 0.7593]], "relaxed_in": "r²SCAN+rVV10", "starting_structure": "a calculated one from the Alexandria database"}, "ground_state": {"method": "r²SCAN+rVV10", "program": "dft", "energy_above_hull_meV_per_atom": 27, "band_gap_eV": 0.0, "magnetic_order": "ferrimagnetic", "kind_of_order_is_decided_in_this_method": false}, "notes_on_the_results": {"notes": ["Neither spin has a gap at the Fermi level in HSE06.", "The remaining notes are on the crystal's structure and ground state.", "The magnetic order is undecided, since the lowest states are too close to rank with confidence."]}, "run_times": {"this_property": ["HSE06 single point with band energies (12 atoms, 60 k-points, bands at 10 k-points, spin-polarised): 58 s on 16 vCPUs (AMD EPYC).", "PBEsol+U single point (12 atoms, 12 k-points, spin-polarised): 9 s on 4 vCPUs (AMD EPYC).", "HSE06 single point (12 atoms, 60 k-points, spin-polarised): 38 s on 16 vCPUs (AMD EPYC).", "Together these used 26 vCPU-minutes."]}}